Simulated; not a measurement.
{"formula": "HfGeO4", "space_group": "I4_1/a", "property": "vacancy", "of": {"defect": "O vacancy", "charge": 0}, "method": {"name": "r²SCAN supercell, relaxed in a fixed cell", "program": "our DFT code", "known_error": "In 25 pure metals the vacancy's energy was 0.3 eV from the measured one on average and up to 1.1 eV off, and O's in twelve oxides 0.8 eV and up to 1.9; no alloy or metallic compound was checked, and of magnetic compounds only two oxides, whose O vacancies were 0.3 and 0.9 eV too high."}, "notes": ["It is in a supercell of 108 atoms that repeats every 10.5 Å.", "In the compound the chemical potential of O is at most its element's, and wherever it is lower, the vacancy costs less by as much.", "Only the neutral defect was calculated, though in a crystal with a gap a charged one may cost less.", "The values leave out spin–orbit coupling.", "The remaining notes are on the crystal's structure and ground state.", "The gap in r²SCAN is typically 20 to 30% too narrow, by our tests."], "values": {"formation_energy_with_its_atom_put_in_its_element_eV": 4.49, "the_same_with_no_atom_moved_eV": 5.4, "element_as": "O₂ molecules", "change_of_net_moment_muB": 0.0}, "structure": {"origin_choice": 2, "cell": {"a": 4.854, "c": 10.52}, "sites": [["Hf", "4a", 0, 0.25, 0.125], ["Ge", "4b", 0, 0.25, 0.625], ["O", "16f", 0.1725, 0.0183, 0.2933]], "relaxed_in": "r²SCAN", "starting_structure": "a measured one from the Crystallography Open Database"}, "ground_state": {"method": "r²SCAN", "program": "our DFT code", "energy_above_hull_meV_per_atom": 0, "magnetic_order": "none"}, "notes_on_the_results": {"notes": ["Relaxing moves the nearest atom, Ge, by 0.31 Å inwards.", "The crystal's gap in r²SCAN is 5.00 eV, and the vacancy leaves 2.0 electrons in it, about 1.2 eV above the valence band.", "A learned potential (PET-OMat) gave DFT its first guess, and found no other low minimum by pushing the atoms around this vacancy. From the undistorted crystal, DFT reached the same energy.", "The remaining notes are on the crystal's structure and ground state.", "An estimate puts this formula's other structure higher. It rests on a stored DFT result in VASP's r²SCAN+D4, shifted by a fit to the scale of our DFT code's r²SCAN. Only the shift depends on a structure that a learned potential relaxed."]}, "run_times": {"this_property": ["The learned potential PET-OMat, relaxations of a supercell with a vacancy (107 atoms, 1 defect position): 1.7 min on 16 vCPUs (AMD EPYC).", "Our DFT code, r²SCAN relaxation in a fixed cell, 3 runs (2×2×2 k-mesh): from 64 s (108 atoms, 5 steps) to 78 s (107 atoms, 6 steps) on 16 vCPUs (AMD EPYC), summing to 3.6 min.", "Our DFT code, r²SCAN single point, 6 runs (107 atoms): from 48 s (2×2×2 k-mesh) to 2.5 min (2×2×2 k-mesh, spin-polarised) on 16 vCPUs (AMD EPYC), summing to 11 min.", "Our DFT code, r²SCAN single point, 2 runs (12 atoms): 6 s (72 k-points) and 9 s (243 k-points) on 4 vCPUs (AMD EPYC).", "Together these used 4.3 vCPU-hours.", "Its runs, timed or not, include those on the perfect crystal, but not any shared ones behind its element's energy."]}}